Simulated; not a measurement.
{"formula": "HfZrTiIn", "space_group": "P4/nmm", "property": "magnetic ordering temperature, exchange couplings and magnons", "method": {"name": "r²SCAN linear response, with a classical Monte Carlo", "program": "The DFT code and UppASD 6.0.2"}, "notes": ["The spins are turned slightly, with all the electrons free to relax, and the energy is mapped on E = −Σ J e·e over pairs of unit vectors, so a positive J favours parallel spins.", "The response is on a k-mesh of 256 points, with 172 empty bands and a smearing of 0.1 eV.", "The model leaves out anisotropy, which can hold a collinear order against a small gain.", "The Curie–Weiss temperature is much rougher than an ordering temperature, and can have the wrong sign where couplings compete.", "A coupling's neighbours are the number of such pairs that an atom of its first site has, on average.", "The values leave out spin–orbit coupling."], "caution": "Some of these results are doubtful; see the notes after them.", "values": {"neel_temperature_K": null, "mean_field_temperature_K": null, "curie_weiss_temperature_K": -77, "model_keeps_the_order": false, "magnon_bandwidth_meV": null, "mean_spins_with_what_they_induce_μB": {"Ti": 0.66}, "chief_couplings": [{"pair": "Ti–Ti", "distance_Å": 3.02, "neighbours": 2, "spins": "parallel", "J_meV": -2.12}, {"pair": "Ti–Ti", "distance_Å": 3.02, "neighbours": 2, "spins": "opposed", "J_meV": -0.34}, {"pair": "Ti–Ti", "distance_Å": 4.27, "neighbours": 2, "spins": "opposed", "J_meV": -3.89}, {"pair": "Ti–Ti", "distance_Å": 4.27, "neighbours": 2, "spins": "parallel", "J_meV": -1.34}, {"pair": "Ti–Ti", "distance_Å": 6.03, "neighbours": 4, "spins": "opposed", "J_meV": -1.66}, {"pair": "Ti–Ti", "distance_Å": 6.75, "neighbours": 8, "spins": "half opposed", "J_meV": {"from": -0.73, "to": 0.52}}, {"pair": "Ti–Ti", "distance_Å": 8.53, "neighbours": 4, "spins": "parallel", "J_meV": 0.74}, {"pair": "Ti–Ti", "distance_Å": 9.05, "neighbours": 4, "spins": "half opposed", "J_meV": -1.15}, {"pair": "Ti–Ti", "distance_Å": 9.2, "neighbours": 2, "spins": "parallel", "J_meV": 0.52}]}, "structure": {"origin_choice": 2, "cell": {"a": 4.267, "c": 9.195}, "sites": [["Hf", "2a", 0.75, 0.25, 0], ["Zr", "2c", 0.25, 0.25, 0.2565], ["Ti", "2b", 0.75, 0.25, 0.5], ["In", "2c", 0.25, 0.25, 0.7379]], "relaxed_in": "r²SCAN", "starting_structure": "a calculated one from the Alexandria database"}, "ground_state": {"method": "r²SCAN", "program": "dft", "energy_above_hull_meV_per_atom": 52, "magnetic_order": "antiferromagnetic"}, "notes_on_the_results": {"notes": ["With all its spins parallel, the crystal lies 5.0 meV per spin above this order in r²SCAN, which is far less than in the model. So its spins don't follow the model, and none of these values can be relied on.", "In this calculation it is a metal. The moment on Zr (0.15 μB) counts as induced, and not as a spin.", "All of one atom's couplings add up to: Ti +8.03 meV. In such a sum each counts as positive where it favours this order. The model fades them out between 7 and 14 Å, and each sum is of the faded ones, though the chief couplings are given whole. Pairs that the crystal's symmetry relates have different couplings in this order, which no Heisenberg model on a rigid lattice would give. One cause may be that the order strains the cell, so that the pairs' lengths differ from those listed by up to 0.04 Å. The couplings are therefore averaged, and then add up to: Ti +9.39 meV. In the model, parallel spins lie 15 meV per spin above this order, with the structure held.", "Cooled in UppASD, the model ends in a spiral or canted state, 0.17 meV per spin below this order. That gain is 3.5% of the cooled state's energy. In that state the Ti–Ti pairs at 3.02 Å that are opposed in this order have a mean cosine of +0.08, and the Ti–Ti pairs at 9.05 Å that are parallel in this order have a mean cosine of −0.29. That is for the averaged couplings. With those that were calculated, a small turn lowers this order's energy markedly, so a canted state or another order may lie lower.", "In a classical Monte Carlo (UppASD) the cooled state orders at 18 K, against 37 K in mean field. Since that state isn't the collinear order that was calculated, neither of its temperatures is given as a value. Couplings from small turns may not hold so far from the calculated order, so they suggest only that turning some spins would lower it. In one direction its order has next to no stiffness, since its layers or chains are hardly coupled or since couplings cancel, and a lone layer or chain of such spins never quite orders. So the Monte Carlo's figure is only an estimate: the temperature at which the order spreads across the finite sample that was simulated, or across one of its layers. Whether and where the real crystal orders would depend on its anisotropy and on quantum fluctuations, which are left out.", "The remaining notes are on the crystal's structure and ground state.", "DFT often gives a metal weak moments that the real one lacks, so this one's may not be real.", "In its magnetic order, a distortion strains the crystal by up to 0.3% and shifts atoms by up to 0.01 Å, which is averaged out in the structure that is given."]}, "run_times": {"this_property": ["r²SCAN single point (16 atoms, 60 k-points, spin-polarised, light settings): 11 s on 16 vCPUs (AMD EPYC).", "r²SCAN single point with exchange couplings (16 atoms, 256 k-points, spin-polarised): 63 min on 16 vCPUs (AMD EPYC).", "UppASD, classical Heisenberg Monte Carlo temperature scan with the model's ground state (4 spins and 284 couplings per cell, supercells of some thousands of spins): 52 s on 16 vCPUs (Intel Xeon).", "Together these used 17 vCPU-hours."]}}